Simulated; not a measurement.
{"formula": "Y5Ru4Pt", "space_group": "P4/mmm", "property": "Bader charges", "method": {"name": "r²SCAN, with Bader's analysis of the density", "program": "our DFT code", "known_error": "In our tests on over 100 crystals, our DFT code's and VASP's mean charges of an element differed by 0.01 e in the median, and by about 0.3 e at most, in perchlorates, where our DFT code's match a calculation with all the electrons."}, "notes": ["Sites are numbered by element in the order of the structure's list, and are given only where an element's atoms differ by 0.05 e or more.", "A Bader charge is not an oxidation state: in a salt it's usually smaller, and in an alloy it also counts how the atoms share the space.", "Our own script averages the atoms' charges, and gives any maximum of the density on a bond between two like atoms of a non-metal or metalloid to those atoms.", "Electrons between the atoms, as in an electride, count as an atom's unless the density has a maximum there.", "The values leave out spin–orbit coupling."], "values": {"mean_charges_e": {"Y": 1.55, "Ru": -1.53, "Pt": -1.62}, "charges_of_unlike_sites_e": {"Y1": 1.51, "Y2": 1.52, "Y3": 1.6}, "mean_basin_volumes_Å3": {"Y": 14.3, "Ru": 25.0, "Pt": 26.4}}, "structure": {"cell": {"a": 3.42, "c": 16.929}, "sites": [["Y", "1a", 0, 0, 0], ["Y", "2g", 0, 0, 0.1988], ["Y", "2g", 0, 0, 0.3964], ["Ru", "2h", 0.5, 0.5, 0.0999], ["Ru", "2h", 0.5, 0.5, 0.3009], ["Pt", "1d", 0.5, 0.5, 0.5]], "relaxed_in": "r²SCAN", "starting_structure": "a calculated one from the Alexandria database"}, "ground_state": {"method": "r²SCAN", "program": "our DFT code", "energy_above_hull_meV_per_atom": 19, "magnetic_order": "none"}, "run_times": {"this_property": ["Our DFT code, r²SCAN single point with Bader charges (10 atoms, 400 k-points): 28 s on 4 vCPUs (AMD EPYC)."]}}